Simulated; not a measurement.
{"formula": "Mn2FeWO6", "space_group": "P1", "property": "magnetic ordering temperature, exchange couplings and magnons", "method": {"name": "r²SCAN linear response, with a classical Monte Carlo", "program": "The DFT code and UppASD 6.0.2"}, "notes": ["These values belong to the calculated collinear order, which may well not be the real one, and another order would have others.", "The spins are turned slightly, with all the electrons free to relax, and the energy is mapped on E = −Σ J e·e over pairs of unit vectors, so a positive J favours parallel spins.", "The response leaves out the U with which the crystal was relaxed.", "The model leaves out anisotropy, which can hold a collinear order against a small gain.", "The Curie–Weiss temperature is much rougher than an ordering temperature, and can have the wrong sign where couplings compete.", "A coupling's neighbours are the number of such pairs that an atom of its first site has, on average.", "An element's sites are numbered as they come in the structure.", "The values leave out spin–orbit coupling.", "The remaining notes are on the crystal's structure and ground state.", "In our tests on oxides, the gap in r²SCAN with a U missed measured ones by 0.5 eV on average, and was about as often too wide as too narrow.", "With spin–orbit coupling a gap in r²SCAN+U is usually too narrow, so it needn't be nearer the real one than the gap without.", "r²SCAN+U can choose the wrong magnetic order, or give one to a crystal that really has none.", "With a U, an order of the d orbitals can distort a crystal far more than it really does."], "caution": "Some of these results are doubtful; see the notes after them.", "values": {"neel_temperature_K": null, "mean_field_temperature_K": null, "curie_weiss_temperature_K": -203, "model_keeps_the_order": false, "magnon_bandwidth_meV": null, "mean_spins_with_what_they_induce_μB": {"Mn2": 4.94, "Mn1": 4.93, "Fe": 3.96}, "chief_couplings": [{"pair": "Mn1–Fe", "distance_Å": 3.12, "neighbours": 1, "spins": "parallel", "J_meV": 3.2}, {"pair": "Mn1–Fe", "distance_Å": 3.4, "neighbours": 1, "spins": "opposed", "J_meV": -19.4}, {"pair": "Mn1–Fe", "distance_Å": 3.43, "neighbours": 1, "spins": "opposed", "J_meV": -10.1}, {"pair": "Mn1–Fe", "distance_Å": 3.43, "neighbours": 1, "spins": "opposed", "J_meV": -7.0}, {"pair": "Mn2–Fe", "distance_Å": 3.13, "neighbours": 1, "spins": "parallel", "J_meV": 6.9}, {"pair": "Mn2–Fe", "distance_Å": 3.16, "neighbours": 1, "spins": "parallel", "J_meV": -0.9}, {"pair": "Mn2–Fe", "distance_Å": 3.16, "neighbours": 1, "spins": "parallel", "J_meV": -0.1}, {"pair": "Mn2–Mn1", "distance_Å": 3.73, "neighbours": 1, "spins": "opposed", "J_meV": -6.9}, {"pair": "Mn2–Mn1", "distance_Å": 3.83, "neighbours": 3, "spins": "67% opposed", "J_meV": {"from": -6.3, "to": -3.9}}, {"pair": "Mn2–Mn1", "distance_Å": 3.91, "neighbours": 1, "spins": "parallel", "J_meV": -3.6}, {"pair": "Mn2–Mn1", "distance_Å": 3.94, "neighbours": 1, "spins": "parallel", "J_meV": -4.5}]}, "structure": {"cell": {"a": 5.286, "b": 5.292, "c": 5.53, "alpha": 117.43, "beta": 91.47, "gamma": 119.3}, "sites": [["Mn", "1a", 0, 0, 0], ["Mn", "1a", 0.4924, 0.9878, 0.4832], ["Fe", "1a", 0.7721, 0.5458, 0.3273], ["W", "1a", 0.2812, 0.5622, 0.8446], ["O", "1a", 0.0814, 0.7246, 0.1222], ["O", "1a", 0.1636, 0.7042, 0.6334], ["O", "1a", 0.3989, 0.4705, 0.1294], ["O", "1a", 0.5325, 0.4597, 0.6456], ["O", "1a", 0.6447, 0.0335, 0.1154], ["O", "1a", 0.9291, 0.1087, 0.6475]], "relaxed_in": "r²SCAN+U (U = 1.7 eV on Mn, 2.5 eV on Fe and 3 eV on W)", "starting_structure": "a calculated one from the Materials Project"}, "measured": ["The measured magnetic order is antiferromagnetic, at low temperature, for the crystal whose published structure has space group R3 (Li et al., Advanced Materials, 2015).", "The measured Néel temperature is about 75 K, for the crystal whose published structure has space group R3 (Li et al., Advanced Materials, 2015).", "A real order can be non-collinear, or repeat over a longer distance than any of the few arrangements that are calculated."], "ground_state": {"method": "r²SCAN+U", "program": "dft", "energy_above_hull_meV_per_atom": 33, "magnetic_order": "antiferromagnetic"}, "notes_on_the_results": {"notes": ["In this calculation it is an insulator. The moments on W (0.13 μB), O4 (0.11 μB), O6 (0.10 μB) and O2 (0.12 μB) count as induced, and not as spins. Induced moments are by Hirshfeld's partitioning.", "All of one atom's couplings add up to: Mn2 +22.6, Mn1 +49.3, Fe +55.8 meV. In such a sum each counts as positive where it favours this order. The model fades them out between 7 and 14 Å, and each sum is of the faded ones, though the chief couplings are given whole. In the model, parallel spins lie 47 meV per spin above this order, with the structure held.", "Cooled in UppASD, the model ends in a spiral or canted state, 0.46 meV per spin below this order. That gain is 2.1% of the cooled state's energy. In that state the Mn2–Mn1 pairs at 3.83 Å that are parallel in this order have a mean cosine of +0.20, and the Mn2–Mn1 pairs at 3.94 Å that are parallel in this order have a mean cosine of +0.20.", "In a classical Monte Carlo (UppASD) the cooled state orders at 91 K, against 185 K in mean field. Since that state isn't the collinear order that was calculated, neither of its temperatures is given as a value. Couplings from small turns may not hold so far from the calculated order, so they suggest only that turning some spins would lower it.", "The response is on a k-mesh of 126 points, with a smearing of 0.05 eV.", "With the same couplings, quantum spins that all had one S would have mean-field and Curie–Weiss temperatures (S + 1)/S times as large as these classical ones. But the model's moments differ in size, and if the real spins do too, no such factor holds.", "For Cr, Mn, Fe and Ni, r²SCAN's couplings are usually too strong (judging by Alaei et al., arXiv:2504.15764). Classical spins order too low, which partly hides that in the temperature.", "The remaining notes are on the crystal's structure and ground state.", "The crystal's relaxation began in space group R3 with 10 atoms in the primitive cell, and didn't keep that symmetry.", "The lowest calculated mixture of competing phases rests on the fitted energy of Fe, with which that metal's compounds are usually off by 0.1 eV for each of its atoms, and seldom by over 0.3. Alloys and other metal-rich compounds of Fe are left out in r²SCAN+U, and one of them might lower the mixture."]}, "run_times": {"this_property": ["r²SCAN single point (20 atoms, 75 k-points, spin-polarised, light settings): 1.7 min on 16 vCPUs (AMD EPYC).", "r²SCAN single point with exchange couplings (20 atoms, 126 k-points, spin-polarised): 6.7 min on 16 vCPUs (Intel Xeon).", "UppASD, classical Heisenberg Monte Carlo temperature scan with the model's ground state (6 spins and 874 couplings per cell, supercells of some thousands of spins): 12 min on 2 vCPUs (AMD EPYC).", "Together these used 2.6 vCPU-hours."]}}